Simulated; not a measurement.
{"formula": "Fr2HgPo2", "space_group": "C2/m", "property": "Bader charges", "method": {"name": "r²SCAN+rVV10, with Bader's analysis of the density", "program": "our DFT code", "known_error": "In our tests on over 100 crystals, our DFT code's and VASP's mean charges of an element differed by 0.01 e in the median, and by about 0.3 e at most, in perchlorates, where our DFT code's match a calculation with all the electrons."}, "notes": ["A Bader charge is not an oxidation state: in a salt it's usually smaller, and in an alloy it also counts how the atoms share the space.", "Our own script averages the atoms' charges, and gives any maximum of the density on a bond between two like atoms of a non-metal or metalloid to those atoms.", "The values leave out spin–orbit coupling.", "The remaining notes are on the crystal's structure and ground state.", "Nearly all the compounds of Fr and Po from which the hull is built are copies of like elements' compounds, so a missing competing phase is likelier than usual.", "Without spin–orbit coupling, the gap in r²SCAN+rVV10 of a compound of Pb, Bi or Po can be far wider than the real one, as it is in PbTe and Bi₂Te₃.", "With spin–orbit coupling a gap in r²SCAN+rVV10 is usually too narrow, so it needn't be nearer the real one than the gap without."], "values": {"mean_charges_e": {"Fr": 0.75, "Hg": -0.09, "Po": -0.71}, "mean_basin_volumes_Å3": {"Fr": 47.6, "Hg": 39.7, "Po": 58.0}}, "structure": {"cell": {"a": 16.672, "b": 6.241, "c": 5.166, "beta": 106.86}, "sites": [["Fr", "4i", 0.3533, 0, 0.118], ["Hg", "2a", 0, 0, 0], ["Po", "4i", 0.1487, 0, 0.3925]], "relaxed_in": "r²SCAN+rVV10", "starting_structure": "a guess, made by putting other elements into another crystal's structure, with its cell estimated from like compounds, by learned potentials and a fit to DFT's volumes"}, "ground_state": {"method": "r²SCAN+rVV10", "program": "our DFT code", "energy_above_hull_meV_per_atom": 24, "magnetic_order": "none"}, "notes_on_the_results": {"notes": ["The basins leave out 2% of the cell, where the density is under 0.001 electrons per bohr³."]}, "run_times": {"this_property": ["Our DFT code, r²SCAN+rVV10 single point with Bader charges (5 atoms, 168 k-points): 72 s on 4 vCPUs (Intel Xeon)."]}}